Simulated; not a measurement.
{"formula": "Ba3SrTa2O9", "space_group": "P6_3/m", "property": "orbital make-up of the electronic states", "method": {"name": "r²SCAN, with Löwdin's projections of the states", "program": "our DFT code", "known_error": "In our tests on 61 crystals, our DFT code and VASP agreed within 0.05 eV on a centre and 1 point on a share nine times in ten, but another choice of orbitals often changes a share by 10 to 60% of itself, and typically moves a centre by 0.1 eV, or by 0.3 for an early metal's d and 0.7 for a metal's p."}, "notes": ["Our DFT code projects the states on free atoms' orbitals, made orthogonal by Löwdin's method, and our own script averages over energy, so counts and shares are approximate.", "A shell's centre is the mean energy of the middle 80% of its filled states, over all its element's atoms, and its marks are the means around their 10% and 90% points. Its count includes its share of the bonds, so a formally empty shell has one too.", "What a shell has below the lowest energy that is counted, as in the 2s bands of N, O and F, is left out, so its count can be short.", "Energies are from the valence-band top, and states are counted down to −12 eV, or −17 for Ba 5p. A shell may have gaps between its marks, so its centre is a mean and needn't be a level. Weight in a distant band can pull a mark far out, and the centre too.", "The shares of the highest filled and the lowest empty state are means over any states that are degenerate with them. Those within 0.3 eV can differ, since a flatter band nearby can outweigh that state.", "The rest of the states lies in shells that aren't named, such as most elements' outer s, or in no orbital, as between the atoms. Most metals' empty p shells aren't projected on, so their neighbours' counts and shares take in part of that weight.", "The empty d shells of Ba and Sr are projected on for the shares, and not for the counts.", "The d shells of Ba and Sr are wide enough to take in part of the neighbours' states, so their weight in the filled states can be too high.", "These states are calculated without spin–orbit coupling, which would split Ba 5p and Ta 5d.", "The remaining notes are on the crystal's structure and ground state.", "In a wide-gap oxide of Ti, V, Nb, Ta, Mo or W, the gap in r²SCAN is typically 0 to 15% below the measured edge of absorption, by our tests."], "values": {"filled_shells": {"Ba 5p": {"electrons_per_atom": 5.9, "centre_eV": -10.68, "lower_mark_eV": -10.9, "upper_mark_eV": -10.0}, "Ta 5d": {"electrons_per_atom": 2.4, "centre_eV": -3.03, "lower_mark_eV": -3.6, "upper_mark_eV": -2.2}, "O 2p": {"electrons_per_atom": 5.1, "centre_eV": -1.66, "lower_mark_eV": -3.4, "upper_mark_eV": -0.3}}, "shares_within_0.3_eV_of_the_valence_band_top_percent": {"O 2p": 94, "Ba 5d": 3, "the rest": 3}, "shares_within_0.3_eV_of_the_conduction_band_bottom_percent": {"Ta 5d": 54, "O 2p": 18, "Ba 5d": 16, "Sr 4d": 5, "the rest": 7}, "shares_of_the_highest_filled_state_percent": {"O 2p": 96, "Ba 5d": 2, "the rest": 2}, "shares_of_the_lowest_empty_state_percent": {"Ta 5d": 52, "O 2p": 21, "Ba 5d": 11, "Sr 4d": 5, "the rest": 11}}, "structure": {"cell": {"a": 6.084, "c": 15.465}, "sites": [["Ba", "2a", 0, 0, 0.25], ["Ba", "4f", "1/3", "2/3", 0.1194], ["Sr", "2b", 0, 0, 0], ["Ta", "4f", "1/3", "2/3", 0.6544], ["O", "6h", 0.4758, 0.0452, 0.25], ["O", "12i", 0.1147, 0.3551, 0.5986]], "relaxed_in": "r²SCAN", "starting_structure": "a measured one from the Crystallography Open Database"}, "ground_state": {"method": "r²SCAN", "program": "our DFT code", "energy_above_hull_meV_per_atom": 0, "magnetic_order": "none"}, "notes_on_the_results": {"notes": ["The highest energy at which Ba 5p holds most of the states is −10.39 eV, and the next band begins 6.65 eV above that."]}, "run_times": {"this_property": ["Our DFT code, r²SCAN single point with density of states, 2 runs (30 atoms, 75 k-points, 484-point k-mesh for the density of states): 34 to 42 s each on 16 vCPUs (AMD EPYC).", "Of these, the runs added for the analysis of the shells (methods run: r²SCAN) used 9.1 vCPU-minutes.", "Of these, the runs added for the analysis of the band edges (methods run: r²SCAN) used 11 vCPU-minutes.", "A calculation may also rest on runs that weren't added for it."]}}